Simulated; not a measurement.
{"formula": "CeIrSb", "space_group": "Pnma", "property": "altermagnetism and spin splitting", "method": {"name": "r²SCAN", "program": "dft", "known_error": "Its classing of a given order agreed with a second analysis for all 137 antiferromagnets in our tests, so it is as sure as the calculated order and structure."}, "notes": ["In the calculated order, spins are opposed in half of the Ce–Ce pairs at 3.80 Å and in half at 3.84 Å. The real crystal's pattern can be another.", "The values leave out spin–orbit coupling.", "The remaining notes are on the crystal's structure and ground state.", "r²SCAN leaves the 4f electron of trivalent Ce at the Fermi level, which can make an insulator a metal. A partly filled 4f shell has several states in r²SCAN, and a calculation can end in one that is up to 0.1 eV per atom above the lowest.", "r²SCAN can give a metal moments that are too large, or that the real one lacks, and can choose the wrong order."], "values": {"is_altermagnet": false, "largest_spin_moment_within_a_sphere_μB": 0.79, "best_other_order_less_best_altermagnet_meV_per_magnetic_atom": -4.3}, "structure": {"cell": {"a": 7.389, "b": 4.598, "c": 7.914}, "sites": [["Ce", "4c", 0.0147, 0.25, 0.1942], ["Ir", "4c", 0.2897, 0.25, 0.9132], ["Sb", "4c", 0.1758, 0.25, 0.5875]], "relaxed_in": "r²SCAN", "starting_structure": "a calculated one from the Materials Project"}, "ground_state": {"method": "r²SCAN", "program": "dft", "energy_above_hull_meV_per_atom": 0, "magnetic_order": "antiferromagnetic"}, "notes_on_the_results": {"notes": ["It isn't an altermagnet, since a translation takes one spin's atoms to the other's, which makes the two spins' bands the same at every k-point. Of the orders that were searched, the best altermagnet lies 4.3 meV per Ce higher. That compares the best order of each sort on the structure and k-points of the search's rougher runs, and so leaves out what each gains by relaxing."]}}